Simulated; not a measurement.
{"formula": "Zn3CrN4", "space_group": "Pmn2_1", "property": "large polarons", "method": {"name": "r²SCAN, by Fröhlich's model and Feynman's solution of it, from the band masses, the Born charges and the vibrations at Γ", "program": "dft", "known_error": "In our tests on six simple semiconductors and halides, the electrons' coupling lay within 20% of the value that follows from measurements in five (listed by Devreese, arXiv:cond-mat/0004497) and was half of it in CuCl (whose measured phonon we took from memory), and holes, edges of d or f bands and compounds of Pb, Bi or Po weren't tested."}, "notes": ["Masses are in electron masses, at the polar phonons' energy from each band edge, and α is the Fröhlich coupling. The model leaves out short-range forces, which can trap a carrier whatever its α.", "Here k is in the reciprocal vectors of the cell that is given.", "The remaining notes are on the crystal's structure and ground state.", "The gap in r²SCAN is typically 20 to 30% too narrow, by our tests."], "caution": "Some of these results are doubtful; see the notes after them.", "values": {"electron_frohlich_coupling": null, "electron_polaron_binding_meV": null, "electron_polaron_mass_m_e": null, "hole_frohlich_coupling": 0.827, "hole_polaron_binding_meV": 58, "hole_polaron_mass_m_e": 1.2, "mean_longitudinal_polar_phonon_meV": 69}, "structure": {"cell": {"a": 6.318, "b": 5.481, "c": 5.21}, "sites": [["Zn", "2a", 0, 0.1594, 0], ["Zn", "4b", 0.248, 0.3296, 0.4973], ["Cr", "2a", 0, 0.8273, 0.5013], ["N", "2a", 0, 0.1265, 0.6131], ["N", "2a", 0, 0.8252, 0.1707], ["N", "4b", 0.2284, 0.6779, 0.6124]], "relaxed_in": "r²SCAN", "starting_structure": "a calculated one from the Alexandria database"}, "ground_state": {"method": "r²SCAN", "program": "dft", "energy_above_hull_meV_per_atom": 0, "magnetic_order": "none"}, "notes_on_the_results": {"notes": ["ε∞ is 8.75 and ε₀ is 17.0, and 1/ε∞ − 1/ε₀, as a mean over directions, is 0.0554. The longitudinal polar modes that screen most lie between 38 and 106 meV.", "Electrons, at the zone-boundary point k = (0.5, 0.5, 0.5): the conductivity mass is 1.6, and α uses ⟨√m⟩² = 1.7, over 2 bands. Summed over the polar modes, α is 1.03, and with a mean phonon of 69 meV the length √(ħ/2mω) is 5.8 Å. That is only a few atomic spacings, so the model's values are rough. The polaron is bound by 71.8 meV, and its mass is 2.0. None of these numbers for the electrons counts as a value, since in r²SCAN another valley at a point near k = (0.38, 0, 0.46), or a flat stretch of the band, lies within 0.05 eV of their edge, and the model leaves that out.", "Holes, at the zone-boundary point k = (0, 0.5, 0): the conductivity mass is 1.0, and α uses ⟨√m⟩² = 1.1. Summed over the polar modes, α is 0.83, and with a mean phonon of 69 meV the length √(ħ/2mω) is 7.2 Å. The polaron is bound by 57.6 meV, and its mass is 1.2. Another valley at a point near k = (0, 0, 0.2), 0.15 eV further from the gap, is left out.", "With so narrow a calculated gap, ε∞ and a light band's mass can be far off, and the polarons' values with them."]}, "run_times": {"this_property": ["r²SCAN DFPT Γ-point phonons, permittivity and Born charges with their ground state (16 atoms, 96 k-points, further k-points of its own for the field's response): 89 s on 16 vCPUs (Intel Xeon).", "r²SCAN single point with band energies, 8 runs (16 atoms, 54 k-points): from 6 s (bands at 7 k-points) to 34 s (bands at 56 k-points) on 4 vCPUs, summing to 1.9 min.", "Together these used 31 vCPU-minutes."]}}